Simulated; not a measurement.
{"material": "A free film of polar orthorhombic (Pca2₁) HfO2 with (110) faces, 8 layers of cations thick, at +1.5% biaxial strain, bare", "series": ["A free film of polar orthorhombic (Pca2₁) HfO2 with (110) faces, 8 layers of cations thick, bare. What changes is the strain.", "A free film of HfO2 with faces that come from the fluorite cube's {110}, 8 layers of cations thick, at +1.5% biaxial strain, bare. What changes is the phase and its face.", "A free film of a compound in the phase polar orthorhombic (Pca2₁) with (110) faces, 8 layers of cations thick, at +1.5% biaxial strain, bare. What changes is the compound."], "method": "Plane-wave PAW DFT in VASP 6.6.1, with static nuclei and a 600 eV cutoff, on a neutral periodic film of Hf16O32 with 14 Å of vacuum and a dipole correction. It was cut from the crystal's r²SCAN+rVV10 structure (indexed on a cell of 5.225, 5.015 and 5.038 Å at 90.0°, 90.0° and 90.0°), with a face of 5.114 × 7.351 Å at 90.0°. Energies are on a 2×1 k-mesh that is shifted off Γ. Levels are on a 2×2 one with Γ, which can miss a band's edge, and so are HSE06's energies, as differences from r²SCAN+rVV10's. One-shot HSE06 is HSE06's energy and levels on r²SCAN+rVV10's orbitals, without self-consistency. There is no vibrational energy, substrate or electrode. The learned potential PET-MAD, with an electrostatic term of ours, relaxed 408 arrangements of a face on 2 cuts of the crystal, with the inside held, and then 27 whole films. It also relaxed 7 starts made from the forms that like films take at another thickness or strain, in a smaller cell or in a like compound. With steps from PET-MAD, r²SCAN+rVV10 relaxed 1 structure. No larger cell was searched, and no other phase unless this film or a like one fell into it. Every atom was free, with no symmetry. The other functionals' values are single points on that structure and on its crystal's. By our own marks, a film keeps its phase if at most a twentieth of its middle layers' bonds break, as few are new, and as vectors they lie within 0.35 Å of the crystal's on average. A bond that moves by over 1.2 Å counts as broken.", "known_errors": ["r²SCAN+rVV10's bare surface energies, as means over Wulff shapes, against 17 measured on oxides, nearly all by calorimetry on powders: 28% off on average (our mark is 25%), and 7 are too large in size; the changes between them are 79% off (mark 50%), and 37 of 49 go the right way. This missed our marks. The measurements disagree too: monoclinic ZrO2 has 3.45 J/m² by its heat of solution (Radha et al., 2009), and 1.93 by that of adsorbing water (Drazin and Castro, 2015).", "r²SCAN+rVV10's shifts of the outer atoms, against 18 from diffraction on TiO2, Al2O3, MgO and ZnO: 64% off on average (our mark is 40%), and 12 are too large in size; 16 of 18 have the right sign. This missed our marks.", "The crystals' ionisation energies in HSE06, one-shot or self-consistent, against 9 from photoemission on oxides and GaN: 7% off on average (our mark is 10%), and 3 are too large in size; the changes between them are 71% off (mark 50%), and 24 of 27 go the right way. This missed our marks.", "A search with twice the effort, from another seed, found a lower form, by over 0.02 J/m², in 0 of 40 bare films that keep their phase. The largest gain was 0.00 J/m², or 0% of their mean surface energy.", "The records give the forms so found, but a film with no such start may have missed as much.", "In PBEsol, Quantum ESPRESSO's energies for each area differ from VASP's by 1.1% on average, in 82 of our bare films.", "On average over the 348 of our bare HfO2 films that had both, one-shot HSE06 differs from self-consistent HSE06 by 0.3% in the energy for each area, +0.05 eV (+0.6%) in the ionisation energy and +0.13 eV (+2.5%) in the gap.", "Another code, our DFT code, with its own PAW files, puts the polar, antipolar and tetragonal crystals' r²SCAN+rVV10 energies over the monoclinic's within 2.1 meV per cation of VASP's, and within 3.5%."], "thickness_at_the_crystal's_density_nm": 1.43, "r²SCAN+rVV10_phase": "Of the 78 bonds that its middle has as cut, it has broken 0, and it has made 0 new. As vectors they lie 0.08 Å from the crystal's. The coordination there is 6.8. So it keeps its phase.", "energies": {"about": "The film's energy over that of its crystal under the same strain, for the area of its two faces, so it's their mean.", "surface_energy_J_per_m2": {"r²SCAN+rVV10": 1.984, "r²SCAN": 1.74, "PBEsol": 1.606, "LDA": 1.794, "one-shot HSE06": 1.594, "HSE06": 1.587, "spread_as_percent_of_the_main_value": 20}, "the_compound's_usual_phase": "monoclinic (P2₁/c)", "the_film's_energy_over_that_phase's_crystal_meV_per_cation": {"r²SCAN+rVV10": 647.8, "r²SCAN": 585.8, "PBEsol": 550.4, "LDA": 616.0, "one-shot HSE06": 556.5, "HSE06": 555.1}, "its_own_crystal's_part_of_that_meV_per_cation": {"r²SCAN+rVV10": 65.8, "r²SCAN": 75.5, "PBEsol": 79.5, "LDA": 90.0, "one-shot HSE06": 89.0, "HSE06": 89.6}}, "r²SCAN+rVV10_stress": {"about": "The film's stress beyond its crystal's, as the mean of its two faces. It's positive where a face would shrink, and x is along the cell's first axis.", "surface_stress_N_per_m": {"xx": -2.63, "yy": 0.77, "xy": -0.01}, "the_crystal's_own_GPa": {"xx": 6.77, "yy": 6.6, "xy": 0.03}}, "r²SCAN+rVV10_polarisation": {"cations'_mean_shift_against_the_anions_along_x_y_and_the_normal_A": {"in_the_crystal": [-0.273, 0.0, 0.0], "in_the_film's_middle": [-0.27, 0.0, 0.0]}, "about_that_shift": "The film's is the crystal's, plus the mean change in each middle cation's offset from the centre of the 8 anions that are its nearest in the unstrained crystal.", "that_shift_in_the_middle_along_the_crystal's_as_percent_of_it": 99}, "levels_eV": {"the_top's_vacuum_over_the_bottom's": {"r²SCAN+rVV10": 0.0, "r²SCAN": 0.0, "PBEsol": 0.0, "LDA": 0.01, "HSE06": 0.0}, "about_the_edges": "Against the vacuum beside each face. The film's own edges are its last filled and first empty levels, wherever in the film they lie. The crystal's edges are those of the bulk, placed by the mean potential at the middle layers' cations, so they leave out surface states and confinement.", "the_film's_own_edges": {"r²SCAN+rVV10": {"top": {"ionisation_energy": 6.0, "electron_affinity": 1.65}, "bottom": {"ionisation_energy": 6.0, "electron_affinity": 1.65}, "gap": 4.35}, "one-shot HSE06": {"top": {"ionisation_energy": 6.75, "electron_affinity": 1.41}, "bottom": {"ionisation_energy": 6.75, "electron_affinity": 1.42}, "gap": 5.34}, "HSE06": {"top": {"ionisation_energy": 6.68, "electron_affinity": 1.47}, "bottom": {"ionisation_energy": 6.68, "electron_affinity": 1.48}, "gap": 5.21}}, "the_crystal's_edges": {"r²SCAN+rVV10": {"top": {"ionisation_energy": 6.24, "electron_affinity": 1.3}, "bottom": {"ionisation_energy": 6.24, "electron_affinity": 1.31}, "gap": 4.93}, "one-shot HSE06": {"top": {"ionisation_energy": 6.99, "electron_affinity": 0.79}, "bottom": {"ionisation_energy": 6.99, "electron_affinity": 0.79}, "gap": 6.2}, "HSE06": {"top": {"ionisation_energy": 6.92, "electron_affinity": 0.81}, "bottom": {"ionisation_energy": 6.92, "electron_affinity": 0.82}, "gap": 6.1}}}, "r²SCAN+rVV10_structure": {"about": "Coordinations are Hoppe's effective ones, with their weighted bond lengths. An anion's charge is Bader's, with its hydrogens'. A face's anions are those down to 1.2 Å under its outer layer of cations.", "space_group_within_0.05_A": "P2_1", "its_cut_leaves_two_like_faces": true, "the_crystal": {"coordination": 6.8, "bond_A": 2.141, "bader_charge_e": 2.67, "anions": ["4 O on 3 cations at 2.11 Å, -1.33 e", "4 O on 4 cations at 2.19 Å, -1.34 e"]}, "layers_of_cations_from_the_top": {"coordination": [5.2, 6.6, 6.8, 6.8, 6.8, 6.8, 6.6, 5.2], "bond_A": [2.065, 2.137, 2.136, 2.142, 2.142, 2.136, 2.137, 2.066], "bader_charge_e": [2.58, 2.66, 2.66, 2.67, 2.67, 2.66, 2.66, 2.58]}, "spacings_between_them_A": [1.252, 2.217, 1.446, 2.121, 1.446, 2.217, 1.252], "their_changes_from_the_crystal's_percent": [-18.7, 8.5, -6.2, 3.8, -6.2, 8.5, -18.8], "each_face's_anions_and_any_foreign_ones_inside": {"top": ["1 O on 2 cations at 2.00 Å, -1.26 e", "4 O on 3 cations at 2.12 Å, -1.31 e"], "bottom": ["1 O on 2 cations at 2.00 Å, -1.26 e", "4 O on 3 cations at 2.12 Å, -1.31 e"]}, "cell_A": [[5.114, 0.0, 0.0], [0.0, 7.351, 0.0], [0.0, 0.0, 26.9]], "fractional_positions": {"O": "0.5114 0.5303 0.7394; 0.0713 0.1353 0.7389; 0.9876 0.5161 0.7322; 0.5835 0.0090 0.7194; 0.1026 0.8036 0.6915; 0.4946 0.2999 0.6627; 0.9929 0.2920 0.6579; 0.5970 0.6938 0.6579; 0.4986 0.0073 0.6083; 0.1058 0.6125 0.6070; 0.9953 0.9921 0.6033; 0.6088 0.4922 0.5753; 0.1087 0.2842 0.5583; 0.4974 0.7858 0.5294; 0.6041 0.1639 0.5264; 0.9999 0.7681 0.5254; 0.4999 0.4863 0.4745; 0.1042 0.0903 0.4736; 0.9974 0.4685 0.4705; 0.6088 0.9701 0.4416; 0.1086 0.7620 0.4246; 0.4952 0.2621 0.3966; 0.6057 0.6418 0.3930; 0.9984 0.2470 0.3917; 0.0967 0.5603 0.3421; 0.4928 0.9623 0.3420; 0.9945 0.9543 0.3372; 0.6025 0.4506 0.3084; 0.0828 0.2452 0.2804; 0.4873 0.7381 0.2677; 0.5708 0.1191 0.2610; 0.0110 0.7239 0.2606", "Hf": "0.7454 0.7474 0.7226; 0.7645 0.2875 0.7216; 0.2511 0.5325 0.6759; 0.2447 0.0562 0.6752; 0.7435 0.2405 0.5961; 0.7534 0.7645 0.5902; 0.2502 0.0162 0.5417; 0.2481 0.5323 0.5371; 0.7481 0.7219 0.4628; 0.7500 0.2381 0.4582; 0.2535 0.4898 0.4097; 0.2434 0.0137 0.4039; 0.7446 0.1981 0.3248; 0.7509 0.7218 0.3240; 0.2644 0.9668 0.2783; 0.2452 0.5067 0.2773"}}, "run_times": ["a crystal's r²SCAN+rVV10 relaxation in VASP, with steps from PET-MAD (12 atoms): 430 s on 8 vCPUs (AMD EPYC).", "a crystal's r²SCAN+rVV10 relaxation in VASP, with steps from PET-MAD, 2 runs (12 atoms): 383 to 473 s each on 16 vCPUs (AMD EPYC).", "a search of the faces with the learned potential PET-MAD, 3 runs (48 atoms): 122 to 349 s each on 16 vCPUs (AMD EPYC, Intel Xeon).", "a film's r²SCAN+rVV10 relaxation in VASP, with steps from PET-MAD (48 atoms): 402 s on 16 vCPUs (Intel Xeon).", "relaxations with the learned potential PET-MAD, 4 runs (48 atoms): 19 to 89 s each on 8 vCPUs (AMD EPYC).", "a film's single points in VASP, in r²SCAN+rVV10, r²SCAN, PBEsol and the LDA, with Bader's charges by critic2 (48 atoms): 894 s on 16 vCPUs (AMD EPYC).", "a film's one-shot HSE06 single point in VASP, after one in r²SCAN+rVV10 (48 atoms): 636 s on 16 vCPUs (AMD EPYC).", "a film's HSE06 single point in VASP, after one in r²SCAN+rVV10 (48 atoms): 4,478 s on 32 vCPUs (AMD EPYC).", "a crystal's single points in VASP, in r²SCAN+rVV10, r²SCAN, PBEsol and the LDA, with Bader's charges by critic2, 3 runs (12 atoms): 138 to 257 s each on 8 vCPUs (AMD EPYC, Intel Xeon).", "a crystal's one-shot HSE06 single point in VASP, after one in r²SCAN+rVV10, 4 runs (12 atoms): 124 to 167 s each on 8 vCPUs (AMD EPYC, Intel Xeon).", "a crystal's HSE06 single point in VASP, after one in r²SCAN+rVV10, 4 runs (12 atoms): 583 to 1,012 s each on 32 vCPUs (AMD EPYC, Intel Xeon).", "a crystal's single points in VASP, in r²SCAN+rVV10, r²SCAN, PBEsol and the LDA, with Bader's charges by critic2 (12 atoms): 176 s on 16 vCPUs (AMD EPYC)."]}